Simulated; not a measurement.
{"formula": "KNaNdNbO5", "space_group": "P4/nmm", "property": "surface energy and band edges", "of": {"face": "(1 0 1)", "termination": "half a plane of Na, with half a plane of Na at 0.08 Å and 2 O at 0.95 Å beneath it as cut"}, "method": {"name": "r²SCAN on a slab, with HSE06 for the band edges that are marked so", "program": "our DFT code", "known_error": "In our tests on ten faces, ionisation energies were on average 0.4 eV off in HSE06 and 0.8 in r²SCAN, and up to 1.1 and 1.7 too low (MgO), and seven faces' affinities 0.3 and 0.4 eV off on average, and up to 0.9 and 1.2; the surface energy is untested."}, "notes": ["The band edges are the crystal's own, and leave out the face's states in the gap.", "The cut isn't flat, but goes round some atoms.", "The cut breaks 10.4 K–O (2.88 to 3.38 Å), 8.7 Na–O (2.26 to 2.30 Å) and 6.9 Nd–O (2.48 Å) bonds per nm², for the two new faces together.", "The band edges leave out the 4f levels of Nd, which may really lie in the gap and set the ionisation energy or the affinity.", "The slab is bare and stoichiometric. A learned potential (PET-OMat) chose its cut and starting positions, from which r²SCAN relaxed it, with its middle held. A reconstruction may have been missed.", "The remaining notes are on the crystal's structure and ground state.", "Nd is calculated as trivalent, with its 4f electrons held in the core, so their moment and levels are left out. Its PAW file is pslibrary's, regenerated with an added f projector that was set by agreement with VASP.", "The gap in r²SCAN is usually too narrow, but the 4f levels that are left out, above all Pr's and Tb's, can really lie inside a wide gap, and make the real one narrower still."], "caution": "Some of these results are doubtful; see the notes after them.", "structure": {"origin_choice": 2, "cell": {"a": 5.736, "c": 8.247}, "sites": [["K", "2a", 0.75, 0.25, 0], ["Na", "2c", 0.25, 0.25, 0.2413], ["Nd", "2b", 0.75, 0.25, 0.5], ["Nb", "2c", 0.25, 0.25, 0.7439], ["O", "2c", 0.25, 0.25, 0.9667], ["O", "8j", 0.0199, 0.0199, 0.6725]], "relaxed_in": "r²SCAN", "starting_structure": "a calculated one from the Materials Project", "slab": {"atoms": 180, "thickness_A": 23.5, "surface_cell": {"a": 10.05, "b": 11.47, "gamma": 90.0}}}, "values": {"surface_energy_J_per_m2": 0.76, "ionisation_energy_eV": 4.45, "electron_affinity_eV": 0.61, "ionisation_energy_hse06_eV": 5.17, "electron_affinity_hse06_eV": 0.3, "gap_at_face_eV": 3.7, "empty_surface_states_below_conduction_bottom_eV": 0.15, "tensile_surface_stress_averaged_over_directions_N_per_m": -0.3, "outer_atoms_move_out_from_slab_middle_A": {"Na": -0.23}}, "ground_state": {"method": "r²SCAN", "program": "our DFT code", "energy_above_hull_meV_per_atom": 0, "magnetic_order_without_4f_moments": "none"}, "notes_on_the_results": {"notes": ["Relaxing moves O atoms by up to 1.1 Å, so the values are of a face that has rearranged, and may no longer end as it was cut.", "The lowest of the face's empty states lies only 0.75 eV under the vacuum level, and so may reach well outside the face.", "Another cut of this face gives 0.66 J/m²."]}, "run_times": {"this_property": ["The learned potential PET-OMat, first guess at the structure, which DFT may not use (18 atoms): 8 s on 4 vCPUs (AMD EPYC).", "The learned potential PET-OMat, screening and relaxations of candidate slabs, 3 runs (at most 128 atoms): from 1.8 min (1 face) to 17 min (13 faces) on 16 vCPUs (AMD EPYC), summing to 22 min.", "Our DFT code, r²SCAN relaxation in a fixed cell, 8 runs (cell with vacuum): from 12 s (36 atoms, 9 k-points, 5 steps) to 2.6 min (180 atoms, 4 k-points, 7 steps) on 16 vCPUs (AMD EPYC), summing to 6.6 min.", "Our DFT code, r²SCAN single point, 9 runs (cell with vacuum): from 16 s (54 atoms, 6 k-points) to 71 s (180 atoms, 4 k-points) on 16 vCPUs (AMD EPYC), summing to 4.8 min.", "Our DFT code, r²SCAN single point, 7 runs: from 12 s (18 atoms, 48 k-points) to 40 s (36 atoms, 16 k-points, cell with vacuum) on 4 vCPUs (AMD EPYC), summing to 2.4 min.", "Our DFT code, r²SCAN single point with band energies, 4 runs (cell with vacuum): from 30 s (54 atoms, 16 k-points, bands at 28 k-points) to 3.8 min (180 atoms, 4 k-points, bands at 14 k-points) on 16 vCPUs (AMD EPYC), summing to 6.2 min.", "Our DFT code, r²SCAN single point with band energies (18 atoms, 32 k-points, bands at 1 k-point): 8 s on 4 vCPUs (AMD EPYC).", "Our DFT code, HSE06 single point, 4 runs: from 32 s (18 atoms, 32 k-points) to 43 min (54 atoms, 6 k-points, cell with vacuum) on 16 vCPUs (AMD EPYC), summing to 53 min.", "Our DFT code, HSE06 single point (108 atoms, 4 k-points, cell with vacuum): 2.5 h on 32 vCPUs (Intel Xeon).", "Together these used 105 vCPU-hours.", "These runs were for 4 cuts of its faces together."]}}